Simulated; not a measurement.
{"formula": "KCdFeCl5", "space_group": "C2/c", "property": "relaxed structure and formation energy", "method": {"name": "r²SCAN+U+rVV10 (U = 2.5 eV on Fe)", "program": "dft", "known_error": "On oxides and halides with a U in our tests, it missed measured formation enthalpies by 0.03 eV per atom and volumes by 2% on average. Its competing phases and elements may have used any of our builds. Put on one zero, their energies agreed within 0.13 meV per atom in nine of ten, but about one magnetic run in fifty ended in another state."}, "notes": ["A learned potential took the relaxation's first steps, and DFT finished it. No distortion of lower symmetry was looked for, except any that an order of spins or orbitals brings, so the crystal may be unstable against one.", "The hull is built from a list of measured and predicted phases of these elements, in the same method. Most of those were relaxed by a learned potential and then loosely by DFT, which in a few left the potential's cell as it was.", "The energies of the metals with a U, and of O₂, F₂ and Cl₂, each have a shift that is fitted to measured formation enthalpies.", "A label such as Cl1 counts that element's sites, in the structure's order.", "The formation energy is relative to bcc K, hcp Cd, Fe's fitted energy and Cl₂'s fitted energy.", "Our list of phases has no other structure of this formula, so none was compared.", "Its gap is called direct or indirect in the zone of the magnetic cell, which is twice as large as the crystal's primitive cell and folds its bands.", "In our tests on five chlorides and bromides, the gap in r²SCAN with a U was up to 1.5 eV too narrow.", "r²SCAN+U+rVV10 can choose the wrong magnetic order, or give one to a crystal that really has none."], "caution": "Some of these results are doubtful; see the notes after them.", "structure": {"cell": {"a": 8.541, "b": 11.654, "c": 9.234, "beta": 111.34}, "sites": [["K", "4e", 0, 0.3495, 0.25], ["Cd", "4a", 0, 0, 0], ["Fe", "4e", 0, 0.6828, 0.25], ["Cl", "4e", 0, 0.0856, 0.25], ["Cl", "8f", 0.1218, 0.2046, 0.6134], ["Cl", "8f", 0.1788, 0.4316, 0.9486]], "relaxed_in": "r²SCAN+U+rVV10 (U = 2.5 eV on Fe)", "before_relaxation": {"source": "a calculated one from the Alexandria database", "space_group": "C2/c", "cell": {"a": 8.85, "b": 11.869, "c": 9.452, "beta": 112.59}, "sites": [["K", "4e", 0, 0.3453, 0.25], ["Cd", "4a", 0, 0, 0], ["Fe", "4e", 0, 0.6845, 0.25], ["Cl", "4e", 0, 0.0827, 0.25], ["Cl", "8f", 0.1163, 0.2055, 0.6188], ["Cl", "8f", 0.1793, 0.4313, 0.9333]]}}, "values": {"formation_energy_eV_per_atom": -1.501, "energy_above_hull_meV_per_atom": 51, "band_gap_eV": 3.0, "gap_is_direct": false, "least_direct_gap_eV": 3.02, "density_g_per_cm3": 2.98, "volume_Å3_per_atom": 26.75, "magnetic_order": "antiferromagnetic", "kind_of_order_is_decided_in_this_method": true, "net_moment_μB_per_formula_unit": 0.0, "dimensions_of_bonding": 3, "is_polar": false, "nearest_neighbours_Å": {"Fe–Cl": 2.31, "Cd–Cl": 2.51, "K–Cl": 3.08}, "neighbours": {"K": "9 Cl at 3.08 to 3.75 Å", "Cd": "6 Cl (2 at 2.51, 2 at 2.66 and 2 at 2.73 Å) [CdCl₆ octahedron, angles 83 to 97°]", "Fe": "4 Cl (2 at 2.31 and 2 at 2.33 Å) [FeCl₄ tetrahedron, angles 101 to 117°]", "Cl1": "2 Cd at 2.51 Å (133° apart) and 1 K at 3.08 Å", "Cl2": "1 Fe at 2.31 Å, 1 Cd at 2.66 Å (Fe–Cl–Cd 122°) and 2 K at 3.08 and 3.56 Å", "Cl3": "1 Fe at 2.33 Å, 1 Cd at 2.73 Å (Fe–Cl–Cd 129°) and 2 K at 3.19 and 3.75 Å"}, "shortest_distances_of_other_pairs_Å": {"K–Fe": 3.88}, "lowest_mixture_of_other_formulas": [{"formula": "KFeCl3", "space_group": "Pnma", "share_of_atoms": 0.625, "formation_energy_eV_per_atom": -1.671, "structure_is_from": "the Materials Project"}, {"formula": "CdCl2", "space_group": "R-3m", "share_of_atoms": 0.375, "formation_energy_eV_per_atom": -1.354, "structure_is_from": "the Materials Project"}], "energy_above_that_mixture_meV_per_atom": 51}, "notes_on_the_results": {"notes": ["The lowest orders that were compared lie within 1 meV per magnetic atom of each other, so in this method the crystal would order only below about 10 K, if at all, unless other pairs of spins couple more strongly.", "Through its 6 Cl, Cd shares corners with 2 Cd (Cd–Cl–Cd 133°) and 4 Fe. Through its 4 Cl, Fe shares corners with 4 Cd. That count leaves out K.", "Occupations of the d shells' natural orbitals, out of 1 for each spin, with U = 2.5 eV on Fe: Fe, majority 1.00 × 3, 0.99 × 2 and minority 0.99, 0.11, 0.09, 0.06, 0.05.", "The electrons with a U may settle in several states, and this is the lowest that a search found in this cell."]}, "run_times": {"relaxation_and_ground_state": ["The learned potential PET-OMat, first guess at the structure, which DFT may not use (16 atoms): 12 s on 4 vCPUs (AMD EPYC).", "r²SCAN+U+rVV10 single point, 17 runs (spin-polarised): from 7 s (16 atoms, 3×3×3 k-mesh) to 51 s (32 atoms, 48 k-points) on 16 vCPUs (Intel Xeon), summing to 6.2 min.", "r²SCAN+U+rVV10 single point, 6 runs (16 atoms, 24 k-points): from 19 s (light settings) to 49 s (spin-polarised, light settings) on 4 vCPUs (Intel Xeon), summing to 3.3 min.", "r²SCAN+U+rVV10 search for the lowest filling of the orbitals, 2 runs (spin-polarised, light settings): 1.8 min (32 atoms, 4 k-points) and 4.4 min (16 atoms, 9 k-points) on 4 vCPUs (Intel Xeon).", "r²SCAN+U+rVV10 relaxation (16 atoms, 3×3×3 k-mesh, spin-polarised, 6 steps): 24 s on 16 vCPUs (Intel Xeon).", "r²SCAN+U+rVV10 single point with band energies, 3 runs (32 atoms, 48 k-points, spin-polarised): from 59 s (bands at 17 k-points) to 2.5 min (bands at 37 k-points) on 16 vCPUs (Intel Xeon), summing to 5.1 min.", "Together these used 3.8 vCPU-hours."]}}